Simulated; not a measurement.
{"formula": "BaHo2PdO5", "space_group": "P4/mbm", "property": "surface energy and band edges", "of": {"face": "(1 1 0)", "termination": "half a plane of Ba2O2, with Ho at 0.71 Å beneath it as cut"}, "method": {"name": "r²SCAN on a slab, with HSE06 for the band edges that are marked so", "program": "our DFT code", "known_error": "In our tests on ten faces, ionisation energies were on average 0.4 eV off in HSE06 and 0.8 in r²SCAN, and up to 1.1 and 1.7 too low (MgO), and seven faces' affinities 0.3 and 0.4 eV off on average, and up to 0.9 and 1.2; the surface energy is untested."}, "notes": ["The band edges are the crystal's own, and leave out the face's states in the gap.", "The cut leaves half of one plane on each side, and a face that ends in a whole plane can have very different values.", "The band edges leave out the 4f levels of Ho, which may really lie in the gap and set the ionisation energy or the affinity.", "The slab is bare and stoichiometric. A learned potential (PET-OMat) chose its cut and starting positions, from which r²SCAN relaxed it, with its middle held. A reconstruction may have been missed.", "The remaining notes are on the crystal's structure and ground state.", "Ho is calculated as trivalent, with its 4f electrons held in the core, so their moment and levels are left out. Its PAW file is pslibrary's, regenerated with an added f projector that was set by agreement with VASP.", "The gap in r²SCAN is usually too narrow, but the 4f levels that are left out, above all Pr's and Tb's, can really lie inside a wide gap, and make the real one narrower still."], "caution": "Some of these results are doubtful; see the notes after them.", "values": {"surface_energy_J_per_m2": 1.51, "ionisation_energy_eV": 3.28, "electron_affinity_eV": 0.82, "ionisation_energy_hse06_eV": 3.97, "electron_affinity_hse06_eV": 0.13, "gap_at_face_eV": 2.08, "filled_surface_states_above_valence_top_eV": 0.22, "empty_surface_states_below_conduction_bottom_eV": 0.16, "tensile_surface_stress_averaged_over_directions_N_per_m": 1.3, "outer_atoms_move_out_from_slab_middle_A": {"Ba": {"least": -0.08, "greatest": 0.42}, "O": -0.03}}, "structure": {"cell": {"a": 6.48, "c": 5.847}, "sites": [["Ba", "2a", 0, 0, 0], ["Ho", "4h", 0.1731, 0.6731, 0.5], ["Pd", "2d", 0, 0.5, 0], ["O", "2b", 0, 0, 0.5], ["O", "8k", 0.3592, 0.8592, 0.2603]], "relaxed_in": "r²SCAN", "starting_structure": "a measured one from the Crystallography Open Database", "slab": {"atoms": 180, "thickness_A": 22.9, "surface_cell": {"a": 10.87, "b": 10.87, "gamma": 65.1}}}, "ground_state": {"method": "r²SCAN", "program": "our DFT code", "energy_above_hull_meV_per_atom": 3, "magnetic_order_without_4f_moments": "none"}, "notes_on_the_results": {"notes": ["Relaxing doubles the face's cell.", "The lowest of the face's empty states lies only 0.98 eV under the vacuum level, and so may reach well outside the face.", "The cut breaks 14.9 Ba–O (2.93 Å) and 14.9 Ho–O (2.21 to 2.40 Å) bonds per nm², for the two new faces together."]}, "run_times": {"this_property": ["The learned potential PET-OMat, first guess at the structure, which DFT may not use (18 atoms): 9 s on 4 vCPUs (AMD EPYC).", "The learned potential PET-OMat, screening and relaxations of candidate slabs, 3 runs (at most 128 atoms): from 2.6 min (1 face) to 7.2 min (12 faces) on 16 vCPUs (AMD EPYC), summing to 13 min.", "Our DFT code, r²SCAN relaxation in a fixed cell, 6 runs (cell with vacuum): from 36 s (54 atoms, 6 k-points, 7 steps) to 2.6 min (180 atoms, 4 k-points, 7 steps) on 16 vCPUs (AMD EPYC), summing to 8.5 min.", "Our DFT code, r²SCAN single point, 8 runs (cell with vacuum): from 22 s (72 atoms, 4 k-points) to 77 s (90 atoms, 12 k-points) on 16 vCPUs (AMD EPYC), summing to 6.5 min.", "Our DFT code, r²SCAN single point, 4 runs: from 18 s (18 atoms, 72 k-points) to 49 s (54 atoms, 4 k-points, cell with vacuum) on 4 vCPUs (AMD EPYC), summing to 2.0 min.", "Our DFT code, r²SCAN single point with band energies, 3 runs (cell with vacuum): from 2.0 min (90 atoms, 12 k-points, bands at 16 k-points) to 3.8 min (180 atoms, 4 k-points, bands at 10 k-points) on 16 vCPUs (AMD EPYC), summing to 7.8 min.", "Our DFT code, r²SCAN single point with band energies (18 atoms, 36 k-points, bands at 1 k-point): 12 s on 4 vCPUs (AMD EPYC).", "Our DFT code, HSE06 single point with band energies (18 atoms, 36 k-points, bands at 7 k-points): 2.8 min on 16 vCPUs (AMD EPYC).", "Our DFT code, HSE06 single point (54 atoms, 4 k-points, cell with vacuum): 30 min on 16 vCPUs (AMD EPYC).", "Our DFT code, HSE06 single point, 2 runs (4 k-points, cell with vacuum): 35 min (72 atoms) and 38 min (108 atoms) on 32 vCPUs (AMD EPYC).", "Together these used 57 vCPU-hours.", "These runs were for 3 cuts of its faces together."]}}